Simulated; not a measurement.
{"formula": "Ca2ScTcO6", "space_group": "P2_1/c", "property": "magnetic ground state among collinear orders", "method": {"name": "r²SCAN", "program": "dft", "known_error": "On oxides and halides that come out as metals without a U in our tests, it told rightly whether a magnet has a net moment or is an antiferromagnet in 25 of 44, and gave moments to 32 of 38 that have no magnetic order. Its competing phases and elements may have used any of our builds. Put on one zero, their energies agreed within 0.13 meV per atom in nine of ten, but about one magnetic run in fifty ended in another state."}, "notes": ["The moments are spins alone, and a site's is that within a sphere whose radius is about 0.4 of its atom's shortest bond. That holds only a third to three quarters of a 4d or 5d ion's spin.", "A label such as O2 counts that element's sites, in the structure's order.", "The polarisation is averaged over about 0.1 eV.", "Without a U, r²SCAN can turn an insulating oxide or halide with moments into a metal.", "r²SCAN can give a metal moments that are too large, or that the real one lacks, and can choose the wrong order."], "caution": "Some of these results are doubtful; see the notes after them.", "structure": {"cell": {"a": 5.456, "b": 5.617, "c": 9.503, "beta": 125.27}, "sites": [["Ca", "4e", 0.2634, 0.0521, 0.7483], ["Sc", "2a", 0, 0, 0], ["Tc", "2d", 0.5, 0, 0.5], ["O", "4e", 0.1663, 0.029, 0.2593], ["O", "4e", 0.2597, 0.7004, 0.0505], ["O", "4e", 0.3589, 0.2154, 0.0507]], "relaxed_in": "r²SCAN", "starting_structure": "a calculated one from the Alexandria database"}, "values": {"magnetic_order": "ferromagnetic", "kind_of_order_is_decided_in_this_method": false, "net_moment_μB_per_formula_unit": 2.0, "magnetisation_T": 0.2, "site_moments_μB": {"Tc": 1.12, "O2": 0.06, "O3": 0.03}, "spin_polarisation_at_fermi_level_percent": 100, "whole_band_gap_of_the_insulating_spin_eV": 2.63, "list_of_orders": [{"order": "parallel spins", "energy_meV_per_magnetic_atom": 0}, {"order": "spins opposed in all of the Tc–Tc pairs at 5.46 Å, all at 5.50 Å and none at 5.62 Å", "energy_meV_per_magnetic_atom": 1.4}, {"order": "spins opposed in half of the Tc–Tc pairs at 5.46 Å, 3/4 at 5.50 Å and half at 5.62 Å", "energy_meV_per_magnetic_atom": 7.2}, {"order": "spins opposed in all of the Tc–Tc pairs at 5.46 Å, half at 5.50 Å and none at 5.62 Å", "energy_meV_per_magnetic_atom": 11.0}]}, "ground_state": {"method": "r²SCAN", "program": "dft", "energy_above_hull_meV_per_atom": 0}, "notes_on_the_results": {"notes": ["By their coarse meshes of k-points, the list's energies can be several meV off.", "The magnetic order is undecided, since the lowest states are too close to rank with confidence. The values are for one of them.", "This is the lowest state found from ten collinear starts. The list's distances and energies, per Tc, are from rougher runs with fewer k-points, on the structure relaxed from parallel spins. The list leaves out further states, from +11.6 up.", "It is a half-metal, with its gap in the minority spin."]}}